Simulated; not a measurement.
{"formula": "Ag2PbHgBr6", "space_group": "R3", "property": "orbital make-up of the electronic states", "method": {"name": "r²SCAN+rVV10, with Löwdin's projections of the states", "program": "our DFT code", "known_error": "In our tests on 61 crystals, our DFT code and VASP agreed within 0.05 eV on a centre and 1 point on a share nine times in ten, but another choice of orbitals often changes a share by 10 to 60% of itself, and typically moves a centre by 0.1 eV, or by 0.3 for an early metal's d and 0.7 for a metal's p."}, "notes": ["Our DFT code projects the states on free atoms' orbitals, made orthogonal by Löwdin's method, and our own script averages over energy, so counts and shares are approximate.", "A shell's centre is the mean energy of the middle 80% of its filled states, over all its element's atoms, and its marks are the means around their 10% and 90% points. Its count includes its share of the bonds, so a formally empty shell has one too.", "Energies are from the valence-band top, and states are counted down to −12 eV, or −17 for Pb 6s, Pb 6p, Hg 5d and Br 4p. A shell may have gaps between its marks, so its centre is a mean and needn't be a level. Weight in a distant band can pull a mark far out, and the centre too.", "The shares of the highest filled and the lowest empty state are means over any states that are degenerate with them. Those within 0.3 eV can differ, since a flatter band nearby can outweigh that state.", "These states are calculated without spin–orbit coupling, which would split Br 4p, Hg 5d and Pb 6p.", "The remaining notes are on the crystal's structure and ground state.", "r²SCAN+rVV10 puts Cu's and Ag's filled d levels too high, so such a compound's gap is typically 1 to 2 eV too narrow, and can close."], "caution": "Some of these results are doubtful; see the notes after them.", "structure": {"cell": {"a": 7.178, "c": 19.753}, "sites": [["Ag", "3a", 0, 0, 0], ["Ag", "3a", 0, 0, 0.495], ["Pb", "3a", 0, 0, 0.1886], ["Hg", "3a", 0, 0, 0.6882], ["Br", "9b", 0.0045, 0.3299, 0.0874], ["Br", "9b", 0.0218, 0.7051, 0.5926]], "relaxed_in": "r²SCAN+rVV10", "starting_structure": "a calculated one from the Alexandria database"}, "values": {"filled_shells": {"Ag 4d": {"electrons_per_atom": 9.9, "centre_eV": -2.37, "lower_mark_eV": -3.7, "upper_mark_eV": -0.8}, "Pb 6s": {"electrons_per_atom": 2.0, "centre_eV": -7.17, "lower_mark_eV": -8.4, "upper_mark_eV": -1.4}, "Pb 6p": {"electrons_per_atom": 1.4, "centre_eV": null, "lower_mark_eV": null, "upper_mark_eV": -1.7}, "Hg 5d": {"electrons_per_atom": 10.0, "centre_eV": -6.43, "lower_mark_eV": -6.6, "upper_mark_eV": -5.3}, "Br 4p": {"electrons_per_atom": 5.5, "centre_eV": -2.53, "lower_mark_eV": -4.4, "upper_mark_eV": -0.8}}, "shares_within_0.3_eV_of_the_valence_band_top_percent": {"Br 4p": 58, "Ag 4d": 39, "Pb 6s": 1, "the rest": 1}, "shares_within_0.3_eV_of_the_conduction_band_bottom_percent": {"Br 4p": 34, "Pb 6p": 10, "Ag 4d": 1, "the rest": 54}, "shares_of_the_highest_filled_state_percent": {"Br 4p": 59, "Ag 4d": 38, "Pb 6s": 1, "the rest": 1}, "shares_of_the_lowest_empty_state_percent": {"Br 4p": 30, "Pb 6p": 12, "Ag 4d": 1, "the rest": 57}}, "ground_state": {"method": "r²SCAN+rVV10", "program": "our DFT code", "energy_above_hull_meV_per_atom": 41, "magnetic_order": "none"}, "notes_on_the_results": {"notes": ["Part of Pb 6p lies far down, among the s bands, which pull its lower mark down to −14.8 eV, and can pull its centre too, which comes out at −4.59 eV, so neither is given as a value.", "The rest of the states lies in shells that aren't named, such as most elements' outer s, or in no orbital, as between the atoms. At the conduction-band bottom it is so large that the named shells are a poor description. Most metals' empty p shells aren't projected on, so their neighbours' counts and shares take in part of that weight."]}, "run_times": {"this_property": ["Our DFT code, r²SCAN+rVV10 single point with density of states (10 atoms, 5×5×5 k-mesh, 10×10×10 k-mesh for the density of states): 25 s on 16 vCPUs (AMD EPYC)."]}}